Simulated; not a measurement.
{"formula": "Mn2HfSe6", "space_group": "C2/m", "property": "magnetic ordering temperature, exchange couplings and magnons", "method": {"name": "r²SCAN+rVV10 fit to collinear orders' energies, with a classical Monte Carlo", "program": "The DFT code and UppASD 6.0.2", "known_error": "On insulators in our tests, it came within a quarter of the measured ordering temperature for 8 of 17, and was mostly too high."}, "notes": ["The couplings are from the energies of collinear orders, with the relaxed crystal held. 19 runs were made, in cells of up to 18 atoms. The k-meshes have 48 to 120 points.", "The magnons are from linear spin-wave theory without anisotropy.", "The Curie–Weiss temperature is much rougher than an ordering temperature, and can have the wrong sign where couplings compete.", "A coupling's neighbours are the number of such pairs that an atom of its first site has, on average.", "The model lacks the coupling between spins two steps apart along a row of neighbours that repeats every 3.63 Å. Where other fits of ours had such a coupling, it made 23 of 149 otherwise stable orders unstable, so a spiral isn't ruled out for the crystal.", "With the same couplings, quantum spins S would have mean-field and Curie–Weiss temperatures (S + 1)/S times as large as these classical ones.", "For Cr, Mn, Fe and Ni, r²SCAN's couplings are about 1.2 to 2.2 times too strong (judging by Alaei et al., arXiv:2504.15764). Classical spins order too low, which partly hides that in the temperature.", "The values leave out spin–orbit coupling.", "The remaining notes are on the crystal's structure and ground state.", "r²SCAN+rVV10 can choose the wrong magnetic order, or give one to a crystal that really has none."], "caution": "The crystal's structure or ground state is in some doubt; see the notes after the results.", "structure": {"cell": {"a": 13.764, "b": 3.631, "c": 8.472, "beta": 106.5}, "sites": [["Mn", "4i", 0.332, 0, 0.6701], ["Hf", "2a", 0, 0, 0], ["Se", "4i", 0.1503, 0, 0.521], ["Se", "4i", 0.1987, 0, 0.1457], ["Se", "4i", 0.478, 0, 0.2144]], "relaxed_in": "r²SCAN+rVV10", "starting_structure": "a calculated one from the Alexandria database"}, "values": {"neel_temperature_K": 200, "mean_field_temperature_K": 354, "curie_weiss_temperature_K": 290, "model_keeps_the_order": true, "magnon_bandwidth_meV": 90, "fastest_magnon_speed_km_per_s": 8.0, "slowest_magnon_speed_km_per_s": 3.3, "mean_spins_with_what_they_induce_μB": {"Mn": 3.0}, "chief_couplings": [{"pair": "Mn–Mn", "distance_Å": 3.61, "neighbours": 2, "spins": "parallel", "J_meV": 21.4}, {"pair": "Mn–Mn", "distance_Å": 3.63, "neighbours": 2, "spins": "parallel", "J_meV": 17.9}, {"pair": "Mn–Mn", "distance_Å": 6.84, "neighbours": 2, "spins": "opposed", "J_meV": 0.33}, {"pair": "Mn–Mn", "distance_Å": 7.11, "neighbours": 6, "spins": "parallel", "J_meV": 0.8}, {"pair": "Mn–Mn", "distance_Å": 7.15, "neighbours": 2, "spins": "opposed", "J_meV": -4.4}]}, "ground_state": {"method": "r²SCAN+rVV10", "program": "dft", "energy_above_hull_meV_per_atom": 26, "magnetic_order": "antiferromagnetic"}, "notes_on_the_results": {"notes": ["They are fitted to E = −Σ J e·e over pairs of unit vectors, so a positive J favours parallel spins. There are 8 couplings, out to 7.2 Å, which take in those of longer bonds. Of the couplings, 2 are too small to tell from none, and taken as none. The fit has no separate term for one bond within that reach. The fit misses the energies by 0.48 meV per spin, where those energies span 69 meV per spin.", "All of one atom's couplings add up to: Mn +91.5 meV. In such a sum each counts as positive where it favours this order. In the model, parallel spins lie 8.2 meV per spin above this order, with the structure held.", "In the model this order is stable against every small turn, so no spiral, canting or other order lies lower.", "The remaining notes are on the crystal's structure and ground state.", "The ground state's band edges weren't searched for again with spin–orbit coupling, so its gap with that may be too wide.", "Calculated moments can open a gap as narrow as this crystal's in one that is really a metal, as r²SCAN's do in TaSe₂, though a real gap may also be wider."]}, "run_times": {"this_property": ["r²SCAN+rVV10 single point, 19 runs (spin-polarised): from 10 s (9 atoms, 120 k-points) to 38 s (18 atoms, 54 k-points) on 16 vCPUs (AMD EPYC), summing to 5.9 min.", "UppASD, classical Heisenberg Monte Carlo temperature scan with the model's ground state and spin waves (4 spins and 28 couplings per cell, supercells of some thousands of spins): 23 s on 16 vCPUs (AMD EPYC).", "Together these used 1.7 vCPU-hours."]}}